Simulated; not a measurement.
{"formula": "EuRhIn2", "space_group": "Cmcm", "property": "electric field gradients and quadrupole couplings", "method": {"name": "r²SCAN", "program": "dft", "known_error": "In our tests on 74 crystals, none a known magnet or with a U, 83 quadrupole couplings lay typically 10% from the measured ones, but small ones can be far off, and in four salts with nearly degenerate d orbitals Fe's Mössbauer splittings were mostly 1.6 to 3 times too large."}, "notes": ["The gradients are for atoms at rest. Vzz is the tensor's principal value of largest size. A coupling is the size of eQVzz/h, for the isotope's tabulated quadrupole moment Q (Stone, IAEA, INDC(NDS)-0833, 2021).", "Spin–orbit coupling is left out, which can move the gradients at and beside Eu and In. In our tests it moved some heavy elements' by next to nothing, and Bi's in Bi₂Se₃ by over half.", "We haven't compared a gradient at Eu with measurement, so the known error doesn't cover it.", "The gradients are those of the magnetic state, whose order, uneven filling of the orbitals or slight distortion can give a site a gradient or an asymmetry that the structure's symmetry forbids. Where it makes a site's atoms differ, the largest is given. An NQR line leaves out the hyperfine field of that order, which would split it.", "The remaining notes are on the crystal's structure and ground state.", "r²SCAN puts Eu's filled 4f levels too high, which narrows the gap of a compound of divalent Eu or closes it, and its volume can be 5% too small. It also binds trivalent Eu too weakly, by about 0.6 eV for each Eu atom beyond its usual error, in our test against measurement.", "r²SCAN can choose the wrong magnetic order in a metal."], "caution": "Some of these results are doubtful; see the notes after them.", "values": {"sites": {"Eu": {"Vzz_1e21_V_per_m2": 9.51, "asymmetry": 0.78, "isotope": "151Eu", "quadrupole_coupling_size_MHz": 208, "highest_NQR_line_MHz": 56.9}, "Rh": {"Vzz_1e21_V_per_m2": 7.94, "asymmetry": 0.14}, "In": {"Vzz_1e21_V_per_m2": 7.53, "asymmetry": 0.33, "Vzz_axis": "along b", "isotope": "115In", "quadrupole_coupling_size_MHz": 141, "highest_NQR_line_MHz": 23.2}}}, "structure": {"cell": {"a": 4.379, "b": 10.414, "c": 8.023}, "sites": [["Eu", "4c", 0, 0.0625, 0.25], ["Rh", "4c", 0, 0.7848, 0.25], ["In", "8f", 0, 0.3494, 0.052]], "relaxed_in": "r²SCAN", "starting_structure": "a calculated one from the Materials Project"}, "ground_state": {"method": "r²SCAN", "program": "dft", "energy_above_hull_meV_per_atom": 0, "magnetic_order": "ferromagnetic"}, "notes_on_the_results": {"notes": ["By Löwdin's projections, In's p orbital along the axis of Vzz holds 0.67 electrons, and the two across it 0.70 each on average. These counts move charge from anions to cations, so they compare only between sites with like neighbours, and to about 0.03 electron. In our tests an imbalance of under 0.2 electron followed the gradient poorly.", "At Eu and Rh, a coarser mesh of k-points may change the gradient by up to a quarter, or by 0.04 × 10²¹ V/m² where it is small.", "The remaining notes are on the crystal's structure and ground state.", "Learned potentials relaxed some other structures of this formula and put them higher, and DFT didn't calculate them, so one may still be lower."]}, "run_times": {"this_property": ["r²SCAN single point with electric field gradients, 2 runs (8 atoms, spin-polarised): 75 s (1,024 k-points) and 2.1 min (2,240 k-points) on 16 vCPUs (AMD EPYC).", "r²SCAN single point (8 atoms, 576 k-points, spin-polarised): 49 s on 16 vCPUs (AMD EPYC).", "Together these used 67 vCPU-minutes."]}}